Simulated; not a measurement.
{"formula": "BaSnO3", "space_group": "Pm-3m", "property": "the elastic constants, and the bulk, shear and Young's moduli", "method": {"name": "small strains, starting from the crystal as relaxed in AM05", "program": "VASP 6.6.1", "run_in": "AM05", "as_run": ["VASP strained the relaxed crystal, in AM05."], "in_general": "The cell is strained slightly along each independent direction, its atoms are relaxed, and the elastic constants are read from the stresses, in the ground state's own method and magnetic order. The moduli are Hill's means for a dense polycrystal at 0 K. They say how a perfect crystal gives at first, and nothing of when it yields or breaks. Our DFT code, VASP or ABINIT gives the forces and stresses, and our own scripts fit the constants to them. Outside our DFT code they also relax the atoms, and they correct VASP's stress for its cutoff."}, "notes": ["VASP strained the relaxed crystal, in AM05."], "structure": {"cell": {"a": 4.127}, "sites": [["Ba", "1a", 0, 0, 0], ["Sn", "1b", 0.5, 0.5, 0.5], ["O", "3c", 0, 0.5, 0.5]], "relaxed_in": "AM05", "starting_structure": "a measured one from the Crystallography Open Database"}, "values": {"bulk_modulus_in_GPa": 147, "shear_modulus_in_GPa": 95, "Young's_modulus_in_GPa": 235}, "notes_on_the_results": {"notes": ["Elastic constants in GPa (atoms relaxed under strains of about 1%): C₁₁ = 277, C₁₂ = 82.7, C₄₄ = 94.4.", "A polycrystal, by Hill's mean: bulk modulus 147 GPa, shear modulus 95.4 GPa, Young's modulus 235 GPa, Poisson's ratio 0.23."]}, "run_times": {"this_calculation": ["The learned potential PET-OMat, finite-difference Hessian to precondition DFT's relaxation, 2 runs (5 atoms): 1 s each on 4 vCPUs (AMD EPYC).", "VASP, AM05 relaxation in a fixed cell for the elastic constants, 2 runs (5 atoms, 686 k-points, 1 step): 38 to 39 s each on 16 vCPUs (AMD EPYC).", "Together these used 21 vCPU-minutes."]}}